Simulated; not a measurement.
{"material": "amorphous SiO₂/largely crystalline HfO₂ with an oxide layer of 50% Mg and 50% Nb", "family": "dipole layers between amorphous silica and largely crystalline hafnia", "design": {"dopant": "Nb", "codopant": "Mg", "share": 50}, "added_cations_1e14_per_cm2": {"Mg": 3.63, "Nb": 3.63}, "method": "Learned potentials made this structure. NEP89 quenched the two films, and PET-MAD relaxed them, and then, with every mass set to 25 u, melted the middle of the stack at 5000 K, held it at 3200 K for 4.5 ps, cooled it to 1400 K in 9 ps and then to 100 K, and relaxed it. r²SCAN at 500 eV (PAW, Γ point, dipole correction) then relaxed it for up to 12 steps, towards 0.12 eV/Å. Atoms tagged 0 stayed where the potentials put them, and those tagged 2 moved as one body. The undoped stacks' and crystalline oxides' values were calculated beforehand in the DFT code, with the same PAW files. A threshold shift is the vacuum step of a blank, which is the same stack with a layer of HfO₂, less this stack's.", "check_against_measurements": "This method missed its check: for six elements, differences between mean shifts were 0.32 V off, where 0.25 was allowed and predicting no change gives 0.44. That supports a large change's direction, and not its size. The other quantities are unchecked. No measured shift was compared for Nb.", "limits": "There is no silicon channel, gate metal or fixed charge, and the layer was put at the interface by hand. The potentials have no explicit long-range electrostatics. PET-MAD's energies favour large dipoles more than r²SCAN's do, so it probably exaggerates differences between layers. The slab's free faces can set its gap. The melt's height is fixed by an assumed volume for each oxide, which the added thickness mostly repeats.", "note": "This is one small glass. Its step scatters from glass to glass by 0.6 to 1.2 V, depending on the layer, so only the mean of many is a prediction. A state's shares are as the DFT code divides it among the atoms, and another division would give other shares.", "zero_of_the_shifts": "The blank only adds HfO₂ to HfO₂, which should shift nothing, yet its vacuum step lies 0.26 ± 0.05 V from that of the stack with no layer, for an unknown cause. So the zero of these shifts is unsure by about that much, and those from the blank were mostly more negative than the measured ones. This layer's mean shift is negative from the blank and positive from the stack with no layer, so the calculation doesn't show which way it moves a threshold.", "threshold_shift_of_all_cells_V": {"mean": -0.062, "standard_error": 0.082, "cells": 128, "mean_from_the_stack_with_no_layer": 0.203}, "r2SCAN": {"vacuum_step_hafnia_less_silica_eV": -2.986, "slab_gap_eV": 1.548, "highest_filled_state_shares": {"O": 0.94, "Si": 0.03, "Hf": 0.02, "Mg": 0.02, "Nb": 0.0}, "lowest_empty_state_shares": {"O": 0.32, "Si": 0.0, "Hf": 0.06, "Mg": 0.0, "Nb": 0.62}, "threshold_shift_V": 1.128, "largest_force_left_eV_per_angstrom": 0.045, "dopants": {"Mg": {"effective_coordination_number": 4.15, "oxygen_bond_angstrom": 2.025, "share_of_its_oxygens_on_Si": 0.47, "share_of_its_oxygens_on_Hf": 0.53}, "Nb": {"effective_coordination_number": 4.76, "oxygen_bond_angstrom": 1.93, "share_of_its_oxygens_on_Si": 0.05, "share_of_its_oxygens_on_Hf": 0.85}}, "Si_O_Si_bridges": 43, "oxygens_on_one_Si": 10, "O_O_bonds": 0}, "structure_from_the_learned_potentials": {"cell_angstrom": [10.5, 10.5, 29.0], "elements": "O O Si O Si O O O O O Si Si O O O O O O O Si O O Si O O O O O Si O O O O Si O Si O Si O O Si O O O Si O O O Si O Si Si Si Si Si O O O O O O O O O Si Si Si Si O Si O Si Hf O O O Hf Hf O O O O O O Hf Hf O O O O O O O O O O O O O O O Hf Hf O O Hf Hf O O Hf Hf O O O Hf O O Hf Hf Hf O Hf O O O O O Hf O O Hf Hf O Hf O O O O Hf Hf O O Hf Hf Mg Mg Mg Nb Nb O Nb O O O O O O O O Nb O O O O O Mg", "tags": "0001001101111000001110110011010100000101011001001011111111001111100000001122122121212221211112212222221121111222212211221121211222112111121211121111111111111111111111", "positions_angstrom": [[3.497, 2.172, 6.312], [4.709, 10.22, 8.639], [0.591, 2.062, 8.674], [7.681, 2.702, 9.361], [2.102, 1.363, 6.322], [1.678, 7.81, 5.214], [0.662, 2.421, 10.257], [1.661, 4.883, 11.33], [9.574, 1.588, 8.33], [5.382, 1.335, 13.903], [6.84, 4.0, 9.801], [10.022, 5.86, 12.059], [5.713, 3.347, 10.734], [1.025, 2.388, 5.656], [9.637, 4.157, 6.405], [4.038, 8.484, 5.866], [7.383, 0.137, 8.281], [5.687, 0.768, 6.472], [5.011, 8.472, 10.509], [1.312, 6.639, 14.639], [10.169, 6.343, 10.511], [10.448, 8.305, 8.947], [4.443, 2.525, 10.104], [7.385, 5.174, 10.785], [1.365, 6.654, 7.594], [8.922, 6.267, 8.025], [7.969, 7.618, 10.089], [2.522, 8.343, 9.739], [2.509, 8.99, 5.972], [9.796, 1.006, 13.223], [2.26, 10.498, 5.447], [3.42, 3.808, 10.044], [4.19, 7.248, 8.243], [8.236, 1.189, 9.149], [9.948, 6.637, 5.679], [6.011, 10.142, 7.613], [7.526, 5.428, 5.985], [4.074, 8.679, 9.236], [5.747, 3.474, 6.387], [9.756, 10.249, 18.041], [4.978, 2.168, 6.926], [8.715, 0.538, 10.618], [9.888, 4.231, 11.973], [4.911, 2.234, 8.569], [9.001, 5.64, 6.533], [4.052, 6.167, 11.258], [5.216, 6.1, 6.347], [1.629, 1.094, 7.87], [0.772, 3.488, 11.476], [0.963, 3.523, 8.034], [4.594, 7.603, 11.823], [9.361, 7.146, 9.344], [3.458, 4.443, 14.328], [3.285, 4.77, 11.332], [7.423, 6.684, 11.318], [0.414, 6.392, 13.301], [1.382, 8.266, 14.856], [1.476, 2.707, 12.666], [6.573, 4.87, 8.44], [2.074, 9.091, 7.525], [6.247, 9.163, 14.897], [3.92, 1.387, 11.047], [0.268, 9.533, 11.834], [3.778, 4.058, 12.759], [9.426, 10.385, 12.03], [6.244, 4.941, 6.832], [4.938, 7.596, 6.874], [1.471, 7.997, 8.52], [6.199, 8.6, 7.147], [1.042, 6.544, 5.995], [1.518, 5.007, 5.712], [0.704, 3.779, 6.431], [9.808, 8.885, 19.594], [4.458, 5.16, 20.143], [6.282, 6.473, 21.971], [9.782, 3.95, 21.781], [7.999, 0.915, 18.094], [8.032, 5.358, 22.263], [8.028, 9.237, 23.717], [7.988, 4.635, 20.047], [6.282, 3.949, 21.779], [10.072, 4.998, 17.993], [2.782, 6.472, 21.972], [4.785, 4.499, 15.259], [4.531, 5.359, 22.263], [1.03, 0.11, 22.249], [8.035, 6.798, 23.783], [10.473, 7.967, 17.722], [9.781, 1.23, 21.963], [1.072, 7.749, 19.902], [4.71, 7.756, 19.674], [7.846, 4.135, 16.876], [1.16, 2.645, 19.856], [4.529, 9.238, 23.721], [4.532, 6.797, 23.786], [0.988, 10.353, 20.045], [6.279, 9.201, 21.767], [4.53, 3.984, 23.732], [9.782, 6.475, 21.961], [4.529, 1.542, 23.778], [9.782, 9.204, 21.765], [6.282, 7.948, 23.353], [7.771, 8.129, 14.082], [5.596, 6.892, 17.174], [2.782, 9.199, 21.767], [0.172, 9.266, 16.185], [9.838, 3.878, 19.637], [4.535, 10.253, 20.164], [10.038, 3.511, 15.124], [1.03, 5.358, 22.262], [9.782, 7.946, 23.348], [1.032, 3.984, 23.734], [1.031, 1.542, 23.78], [1.074, 5.113, 20.086], [2.782, 7.947, 23.354], [2.781, 1.225, 21.961], [2.779, 10.339, 18.258], [4.558, 1.028, 18.587], [9.782, 2.691, 23.361], [6.281, 2.691, 23.359], [2.191, 0.517, 13.841], [1.026, 1.114, 18.367], [8.03, 3.984, 23.735], [6.524, 2.071, 18.869], [2.78, 3.948, 21.778], [2.835, 7.48, 18.015], [9.038, 8.941, 15.326], [4.53, 0.109, 22.247], [1.027, 6.797, 23.783], [6.281, 1.225, 21.965], [0.764, 1.801, 14.295], [6.14, 3.845, 19.631], [8.031, 1.542, 23.781], [2.799, 8.902, 19.653], [4.351, 2.616, 19.984], [8.076, 6.17, 15.187], [9.553, 2.205, 18.586], [1.03, 9.237, 23.72], [1.08, 6.368, 18.281], [8.031, 0.112, 22.248], [8.054, 10.384, 20.068], [0.625, 6.058, 16.011], [6.471, 8.922, 19.696], [2.781, 2.691, 23.357], [6.336, 5.266, 16.193], [3.542, 1.67, 12.913], [1.907, 9.318, 12.908], [4.399, 6.325, 18.361], [2.76, 3.691, 19.641], [2.619, 3.21, 15.005], [5.992, 0.488, 15.331], [6.206, 7.236, 12.305], [8.095, 7.835, 19.538], [6.234, 10.122, 18.111], [5.305, 4.498, 17.918], [8.254, 9.407, 12.707], [4.765, 1.327, 16.588], [2.746, 4.975, 18.157], [8.577, 6.601, 12.5], [9.275, 4.875, 16.041], [7.604, 1.077, 16.136], [2.822, 2.375, 18.076], [2.725, 5.897, 14.404], [0.762, 0.76, 16.313], [3.612, 8.346, 12.782], [3.894, 3.174, 16.519]]}, "structure_after_r2SCAN": {"cell_angstrom": [10.5, 10.5, 29.0], "elements": "O O Si O Si O O O O O Si Si O O O O O O O Si O O Si O O O O O Si O O O O Si O Si O Si O O Si O O O Si O O O Si O Si Si Si Si Si O O O O O O O O O Si Si Si Si O Si O Si Hf O O O Hf Hf O O O O O O Hf Hf O O O O O O O O O O O O O O O Hf Hf O O Hf Hf O O Hf Hf O O O Hf O O Hf Hf Hf O Hf O O O O O Hf O O Hf Hf O Hf O O O O Hf Hf O O Hf Hf Mg Mg Mg Nb Nb O Nb O O O O O O O O Nb O O O O O Mg", "tags": "0001001101111000001110110011010100000101011001001011111111001111100000001122122121212221211112212222221121111222212211221121211222112111121211121111111111111111111111", "positions_angstrom": [[3.497, 2.172, 6.312], [4.709, 10.22, 8.639], [0.591, 2.062, 8.674], [7.661, 2.68, 9.389], [2.102, 1.363, 6.322], [1.678, 7.81, 5.214], [0.651, 2.347, 10.255], [1.58, 4.818, 11.269], [9.574, 1.588, 8.33], [5.214, 1.138, 13.683], [6.781, 3.957, 9.779], [9.934, 5.778, 11.961], [5.638, 3.331, 10.719], [1.025, 2.388, 5.656], [9.637, 4.157, 6.405], [4.038, 8.484, 5.866], [7.383, 0.137, 8.281], [5.687, 0.768, 6.472], [4.986, 8.457, 10.5], [1.224, 6.464, 14.53], [10.137, 6.302, 10.451], [10.448, 8.305, 8.947], [4.378, 2.507, 10.062], [7.357, 5.111, 10.763], [1.365, 6.654, 7.594], [8.922, 6.267, 8.025], [7.931, 7.594, 10.04], [2.517, 8.354, 9.742], [2.509, 8.99, 5.972], [9.68, 0.868, 13.164], [2.26, 10.498, 5.447], [3.358, 3.785, 9.934], [4.19, 7.248, 8.243], [8.236, 1.189, 9.149], [9.948, 6.637, 5.679], [6.011, 10.142, 7.613], [7.526, 5.428, 5.985], [4.065, 8.692, 9.214], [5.747, 3.474, 6.387], [9.563, 9.948, 17.815], [4.978, 2.168, 6.926], [8.685, 0.491, 10.593], [9.788, 4.156, 11.879], [4.911, 2.234, 8.569], [9.001, 5.64, 6.533], [3.974, 6.118, 11.159], [5.216, 6.1, 6.347], [1.629, 1.094, 7.87], [0.694, 3.432, 11.44], [0.963, 3.523, 8.034], [4.524, 7.534, 11.754], [9.349, 7.154, 9.311], [3.354, 4.295, 14.192], [3.201, 4.725, 11.222], [7.363, 6.631, 11.22], [0.331, 6.25, 13.21], [1.292, 8.078, 14.759], [1.371, 2.645, 12.637], [6.573, 4.87, 8.44], [2.074, 9.091, 7.525], [6.032, 8.927, 14.696], [3.802, 1.35, 10.942], [0.118, 9.347, 11.819], [3.675, 3.968, 12.626], [9.316, 10.261, 11.969], [6.244, 4.941, 6.832], [4.938, 7.596, 6.874], [1.471, 7.997, 8.52], [6.199, 8.6, 7.147], [1.042, 6.544, 5.995], [1.518, 5.007, 5.712], [0.704, 3.779, 6.431], [9.586, 8.515, 19.318], [4.237, 4.781, 19.877], [6.061, 6.047, 21.692], [9.561, 3.524, 21.502], [7.786, 0.56, 17.833], [7.81, 4.931, 21.984], [7.806, 8.811, 23.438], [7.766, 4.294, 19.8], [6.061, 3.522, 21.501], [9.838, 4.743, 17.772], [2.56, 6.046, 21.694], [4.696, 4.332, 15.084], [4.31, 4.932, 21.984], [0.809, -0.316, 21.97], [7.814, 6.372, 23.504], [10.325, 7.702, 17.481], [9.56, 0.803, 21.684], [0.855, 7.373, 19.66], [4.465, 7.37, 19.511], [7.667, 3.873, 16.625], [0.928, 2.3, 19.611], [4.308, 8.812, 23.442], [4.31, 6.371, 23.508], [0.777, 9.969, 19.801], [6.057, 8.775, 21.489], [4.308, 3.558, 23.454], [9.56, 6.049, 21.682], [4.308, 1.116, 23.499], [9.56, 8.778, 21.487], [6.061, 7.521, 23.075], [7.609, 7.974, 13.898], [5.526, 6.63, 17.125], [2.56, 8.772, 21.488], [0.02, 9.062, 15.988], [9.614, 3.555, 19.362], [4.315, 9.868, 19.884], [9.902, 3.328, 14.934], [0.809, 4.932, 21.983], [9.56, 7.519, 23.07], [0.811, 3.558, 23.455], [0.81, 1.115, 23.501], [0.887, 4.736, 19.814], [2.56, 7.521, 23.075], [2.559, 0.798, 21.683], [2.546, 10.011, 18.002], [4.34, 0.676, 18.326], [9.56, 2.265, 23.082], [6.06, 2.264, 23.081], [2.072, 0.364, 13.718], [0.802, 0.8, 18.168], [7.809, 3.558, 23.457], [6.324, 1.715, 18.626], [2.558, 3.522, 21.499], [2.666, 7.16, 17.764], [8.887, 8.729, 15.164], [4.308, -0.318, 21.969], [0.805, 6.37, 23.505], [6.06, 0.799, 21.686], [0.652, 1.643, 14.2], [5.94, 3.476, 19.359], [7.81, 1.116, 23.503], [2.565, 8.551, 19.38], [4.149, 2.257, 19.717], [7.905, 5.987, 15.023], [9.299, 1.893, 18.352], [0.808, 8.81, 23.441], [0.894, 6.051, 18.01], [7.81, -0.315, 21.969], [7.818, 9.972, 19.8], [0.509, 5.81, 15.851], [6.248, 8.519, 19.385], [2.56, 2.264, 23.079], [6.226, 5.085, 15.973], [3.362, 1.559, 12.773], [1.811, 9.162, 12.782], [4.21, 5.992, 18.149], [2.544, 3.342, 19.354], [2.53, 3.06, 14.877], [5.791, 0.25, 15.084], [6.135, 7.128, 12.226], [7.887, 7.456, 19.221], [6.01, 9.771, 17.842], [5.104, 4.164, 17.67], [8.08, 9.335, 12.611], [4.577, 1.074, 16.366], [2.557, 4.648, 17.883], [8.514, 6.55, 12.413], [9.089, 4.664, 15.832], [7.408, 0.806, 15.91], [2.606, 2.061, 17.837], [2.647, 5.755, 14.317], [0.56, 0.57, 16.136], [3.54, 8.228, 12.747], [3.826, 2.968, 16.342]]}, "run_times": ["melt and quench of 2 cells with the learned potential PET-MAD, 64 runs (166 atoms): 3,460 to 5,289 s each on 4 vCPUs (AMD EPYC).", "r²SCAN relaxation, 128 runs (166 atoms): 103 to 1,461 s each on 16 vCPUs (AMD EPYC, Intel Xeon).", "HSE06 single point, 4 runs (166 atoms): 423 to 511 s each on 16 vCPUs (AMD EPYC)."]}